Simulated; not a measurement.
{"formula": "Rh5Ge3", "space_group": "Pbam", "property": "surface energy and work function", "of": {"face": "(0 1 0)", "termination": "half a plane of RhGe, with Rh at 1.14 Å beneath it as cut"}, "method": {"name": "r²SCAN on a slab", "program": "dft", "known_error": "In our r²SCAN tests, work functions were 0.2 eV too low on average and up to 0.7 (37 faces of 16 crystals), and five elements' mean surface energies within 21% of measurement; compounds' are untested."}, "notes": ["The surface stress is rough: in our test on one face of a metal, it went from 0.8 to 1.9 N/m with the mesh and the thickness.", "The cut leaves half of one plane on each side, and a face that ends in a whole plane can have very different values.", "The cut breaks 32.4 Rh–Ge (2.42 to 3.08 Å) and 23.1 Rh–Rh (2.90 to 3.12 Å) bonds per nm², for the two new faces together.", "The slab is bare and stoichiometric. A learned potential (PET-OMat) chose its cut and starting positions, from which r²SCAN relaxed it. A reconstruction may have been missed, and no other thickness was tried."], "values": {"surface_energy_J_per_m2": 1.74, "work_function_eV": 4.58, "tensile_surface_stress_averaged_over_directions_N_per_m": 2.1, "outer_atoms_move_out_from_slab_middle_A": {"Rh": -0.38, "Ge": -0.23}}, "structure": {"cell": {"a": 5.482, "b": 10.497, "c": 3.943}, "sites": [["Rh", "2a", 0, 0, 0], ["Rh", "4g", 0.1596, 0.2856, 0], ["Rh", "4h", 0.1637, 0.6085, 0.5], ["Ge", "2c", 0, 0.5, 0], ["Ge", "4h", 0.0917, 0.8444, 0.5]], "relaxed_in": "r²SCAN", "starting_structure": "a calculated one from the Materials Project", "slab": {"atoms": 32, "thickness_A": 10.5, "surface_cell": {"a": 5.48, "b": 7.89, "gamma": 90.0}}}, "ground_state": {"method": "r²SCAN", "program": "dft", "energy_above_hull_meV_per_atom": 25, "magnetic_order": "none"}, "notes_on_the_results": {"notes": ["Another cut of this face gives 1.77 J/m², as the mean of its two sides."]}, "run_times": {"this_property": ["The learned potential PET-OMat, first guess at the structure, which DFT may not use (16 atoms): 8 s on 4 vCPUs (AMD EPYC).", "The learned potential PET-OMat, screening and relaxations of candidate slabs, 4 runs (at most 112 atoms): from 38 s (1 face) to 3.6 min (13 faces) on 16 vCPUs, summing to 7.2 min.", "r²SCAN relaxation in a fixed cell, 4 runs (cell with vacuum): from 18 s (16 atoms, 70 k-points, 5 steps) to 2.6 min (48 atoms, 40 k-points, 5 steps) on 16 vCPUs, summing to 5.0 min.", "r²SCAN single point, 5 runs: from 13 s (16 atoms, 980 k-points) to 2.3 min (48 atoms, 70 k-points, cell with vacuum) on 16 vCPUs, summing to 5.2 min.", "r²SCAN single point, 3 runs: from 97 s (16 atoms, 980 k-points) to 4.3 min (32 atoms, 490 k-points) on 4 vCPUs, summing to 8.0 min.", "Together these used 5.2 vCPU-hours.", "These runs were for 4 cuts of its faces together."]}}